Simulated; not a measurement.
{"formula": "Rb3ZnCl6", "space_group": "Cmc2_1", "property": "plasma frequency and Fermi velocity", "method": {"name": "r²SCAN+rVV10", "program": "The DFT code and BoltzTraP2 26.3.1", "known_error": "In our tests on 28 metals, its plasma frequencies missed the measured ones by 13% in the median and were mostly too high, most of all in the magnets Fe and FeSn, at 1.7 and 2.6 times the measured."}, "notes": ["BoltzTraP2 interpolated the bands from 1017 irreducible k-points. The sums over the Fermi surface are at 300 K, without spin–orbit coupling. The plasma frequency is Drude's, unscreened. All electrons are taken to have one mean free path λ, which isn't calculated. Correlations that make electrons heavier are left out."], "caution": "Some of these results are doubtful; see the notes after them.", "structure": {"cell": {"a": 13.738, "b": 17.478, "c": 5.589}, "sites": [["Rb", "4a", 0, 0.1176, 0], ["Rb", "8b", 0.1828, 0.3821, 0.0341], ["Zn", "4a", 0, 0.2945, 0.5757], ["Cl", "4a", 0, 0.2871, 0.1718], ["Cl", "4a", 0, 0.4214, 0.6565], ["Cl", "8b", 0.1401, 0.2334, 0.6763], ["Cl", "8b", 0.1595, 0.0021, 0.2687]], "relaxed_in": "r²SCAN+rVV10", "starting_structure": "a calculated one from the Alexandria database"}, "values": {"plasma_frequency_eV": 2.0, "rms_fermi_velocity_1e5_m_per_s": 9.52, "resistivity_times_mean_free_path_1e-16_ohm_m2": 116, "lowest_plasma_frequency_eV": 0.0, "highest_plasma_frequency_eV": 3.47, "resistivity_times_mean_free_path_along_best_axis_1e-16_ohm_m2": 38.7, "resistivity_times_mean_free_path_along_worst_axis_1e-16_ohm_m2": null}, "ground_state": {"method": "r²SCAN+rVV10", "program": "dft", "energy_above_hull_meV_per_atom": 97, "magnetic_order": "none"}, "notes_on_the_results": {"notes": ["The plasma frequency is 0.00 eV in the ab plane and 3.47 along c, with a root mean square of 2.00. On their own k-mesh, these sums have 0.057 states per eV and atom at the Fermi level.", "The resistivity times λ is over 100000 × 10⁻¹⁶ Ω m² in the ab plane and 38.7 along c, with a harmonic mean of 116. A product of over 999 isn't given as a value, since it is only rough, and the k-mesh's noise can make it far too low.", "A plasma frequency under 0.2 eV may be mostly the k-mesh's noise.", "Its free electrons move almost only along one direction. Such a metal often opens a gap by a Peierls distortion, which needs a larger cell or less symmetry than the relaxation allows.", "The remaining notes are on the crystal's structure and ground state.", "In our runs, under 1% of the halogen-rich crystals that began from a measured structure were metals without moments. So the real crystal may distort, split its valences or take moments, and have a gap, though HSE06 seldom opened one in such a metal's own structure."]}, "run_times": {"this_property": ["r²SCAN+rVV10 single point with band energies, 9 runs (20 atoms, 72 k-points): from 23 s (bands at 33 k-points) to 3.6 min (bands at 1,017 k-points) on 16 vCPUs, summing to 11 min.", "BoltzTraP2, band interpolation and Boltzmann transport, 5 runs (20 atoms, 3 bands): from 2 s (33 irreducible k-points) to 8 s (1,017 irreducible k-points) on 4 vCPUs (AMD EPYC), summing to 16 s.", "Together these used 3.0 vCPU-hours."]}}